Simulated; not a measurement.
{"formula": "CaMnSiO4(OH)", "space_group": "P2_12_12_1", "property": "effective masses", "method": {"name": "r²SCAN+U without spin–orbit coupling or phonons, as the bare bands' conductivity masses, averaged over each edge's carriers at 300 K", "program": "The DFT code and BoltzTraP2 26.3.1", "known_error": "We have no test on magnets, whose masses depend strongly on the functional and the U."}, "notes": ["A carrier's mass is the harmonic mean over directions.", "The distance to the next band is the least at one k-point, among the states within 0.1 eV of the edge.", "A density-of-states mass is that of one band with both spins which would hold as many carriers.", "The moments are held in their order, which a real crystal may have lost at 300 K. Another order, even of nearly the same energy, can halve or double a heavy mass.", "These masses can depend strongly on the U, and with the same U two codes differed by a quarter in one of our tests. Real carriers in such a crystal may hop as small polarons, which are left out.", "Coordinates of k are in the reciprocal axes of the conventional cell.", "The remaining notes are on the crystal's structure and ground state.", "In our tests on oxides, the gap in r²SCAN with a U missed measured ones by 0.5 eV on average, and was about as often too wide as too narrow.", "r²SCAN+U can choose the wrong magnetic order, or give one to a crystal that really has none."], "caution": "Some of these results are doubtful; see the notes after them.", "structure": {"cell": {"a": 5.856, "b": 7.237, "c": 8.714}, "sites": [["Ca", "4a", 0.0203, 0.1224, 0.3222], ["Mn", "4a", 0.2468, 0.2567, 0.9966], ["H", "4a", 0.0259, 0.9277, 0.9757], ["Si", "4a", 0.0114, 0.6315, 0.8185], ["O", "4a", 0.0024, 0.1071, 0.0591], ["O", "4a", 0.0096, 0.9566, 0.5643], ["O", "4a", 0.0793, 0.7992, 0.9408], ["O", "4a", 0.2271, 0.1599, 0.7751], ["O", "4a", 0.2382, 0.6236, 0.7092]], "relaxed_in": "r²SCAN+U (U = 1.7 eV on Mn)", "starting_structure": "a measured one from the Crystallography Open Database"}, "values": {"electron_mass_mₑ": 1.6, "electron_masses_by_direction_mₑ": {"along a": 1.3, "along c": 1.6, "along b": 2.4}, "electron_density_of_states_mass_mₑ": 1.6, "effective_density_of_conduction_states_at_300_K_per_cm3": 5e+19, "conduction_bottom_at": "zone-boundary point k = (0.5, 0, 0.5)", "distance_to_the_next_conduction_band_of_its_spin_eV": 0.0, "distance_to_the_conduction_bottom_of_the_other_spin_eV": 1.46, "hole_mass_mₑ": 1.8, "hole_masses_by_direction_mₑ": {"along c": 1.5, "along b": 1.9, "along a": 2.0}, "hole_density_of_states_mass_mₑ": 1.1, "effective_density_of_valence_states_at_300_K_per_cm3": 2.7e+19, "valence_top_at": "Γ", "distance_to_the_next_valence_band_of_its_spin_eV": 0.36, "distance_to_the_valence_top_of_the_other_spin_eV": 1.88}, "ground_state": {"method": "r²SCAN+U", "program": "dft", "energy_above_hull_meV_per_atom": 0, "magnetic_order": "ferromagnetic"}, "notes_on_the_results": {"notes": ["Two bands of one spin meet at the conduction bottom.", "The gap of these bands, 1.41 eV, is well under HSE06's, 2.91, but HSE06 can overstate the gaps of such compounds, so either may be the nearer.", "The remaining notes are on the crystal's structure and ground state.", "The gap depends on the magnetic order: on the k-points of the final runs in r²SCAN+U, an order with opposed spins at +1.3 meV per Mn has a gap about 0.3 eV wider than the given order's."]}, "run_times": {"this_property": ["r²SCAN+U single point with band energies, 5 runs (36 atoms, 128 k-points, spin-polarised): from 72 s (bands at 36 k-points) to 3.4 min (bands at 320 k-points) on 16 vCPUs (AMD EPYC), summing to 13 min.", "BoltzTraP2, band interpolation and Boltzmann transport (36 atoms, 6 bands, 410 irreducible k-points): 5 s on 4 vCPUs (AMD EPYC).", "Together these used 3.5 vCPU-hours."]}}